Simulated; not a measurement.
{"title": "A matched pair for the selective deposition of HfO₂: HfCl₄, with SiMe₂(NMe₂)₂ as the inhibitor, on Cu(111) and on SiOCH", "precursor": "HfCl₄ [hafnium tetrachloride]", "inhibitor": "SiMe₂(NMe₂)₂ [bis(dimethylamino)dimethylsilane]", "co-reactant": "H₂O [water]", "series": ["Selective deposition: each precursor, after SiMe₂(NMe₂)₂ [bis(dimethylamino)dimethylsilane], on two surfaces. The first is bare Cu(111), and the second is methylated amorphous SiO₂ (a model of SiOCH), with 2.8 Si–CH₃ and 1.4 OH per nm²", "Selective deposition: HfCl₄ [hafnium tetrachloride], after each inhibitor, on two surfaces. The first is bare Cu(111), and the second is methylated amorphous SiO₂ (a model of SiOCH), with 2.8 Si–CH₃ and 1.4 OH per nm²", "Selective deposition: HfCl₄ [hafnium tetrachloride], after SiMe₂(NMe₂)₂ [bis(dimethylamino)dimethylsilane], on two surfaces. The first is bare Cu(111), and the second is each member in turn"], "method": "Plane-wave PAW DFT, on periodic slabs. Learned potentials quenched any glass and proposed the poses and paths, and r²SCAN+rVV10 refined the lowest, so it gives the structures, bond lengths and charges. The other functionals' energies are single points on those structures, with hybrids only where the slab has a gap. A lower pose or path may exist, and only a few sorts of first reaction were searched. On a layer those were up to three sorts at what is left of the surface, and one attack on the inhibitor.", "known_errors": "Such calculations failed our test of whether they predict a measured selectivity. A kinetic rule, which we fixed beforehand, turned their energies into a call of growth on one surface, on the other, or with no selectivity. It was right for 22 of 50 published cases (44%), where always saying “no selectivity” is right for 25. Of the 25 selective cases it got 6 and had 3 backwards, and it called 9 of the other 25 selective. Where all the functionals agreed it was right for 19 of 38. On 24 further cases it got 11, as does that same guess. This tests the slabs, the energies and that rule together, and says nothing of any one energy's accuracy. The simpler comparisons of rates that are given here weren't tested themselves, and neither they nor the methods' agreement should be read as a forecast of whether or where a film grows. Each surface is one small, ideal patch, which is taken to stay as it is. A rate is that of the most reactive site that was found, however scarce, so a face with few such sites can seem as reactive as one with many. Steps, grain boundaries, dirt, later reactions, the precursor's decomposition in the gas and the growth of nuclei are left out, so a ratio of first steps' rates isn't a film's selectivity. This method's transition states missed our check against measurements: r²SCAN+rVV10 put 18 of 19, mostly of small molecules on silicon and metals, lower against the gas than experiments do, and was off by 0.38 eV on average (76% of their mean size, or 3.7 decades in a rate at 250 °C), and rev-vdW-DF2 by 0.30 eV (59%). A second check judged r²SCAN+rVV10's mean errors by pass marks that we fixed beforehand. Its measurements are mostly of small molecules, and its desorptions mostly of weakly bound ones, near 200 K. The 55 free-energy barriers to desorption from metals were 22% off, mostly too high, which passes, but is no better than guessing one value for all (rev-vdW-DF2 was 30% off, mostly too low, and misses). Without Au and Ag r²SCAN+rVV10's error is 32%, which would miss. The 31 on bare oxides and graphite were 18% off, which passes (rev-vdW-DF2 was 29% off, and misses). The 20 prefactors of desorption were 1.5 decades off, mostly too high, which only just passes, but is no better than guessing one value for all. The 16 free-energy barriers to a first reaction on metals were 26% off, mostly too low, which misses (rev-vdW-DF2 was 26% off, mostly too low, and misses). The 14 free-energy barriers to a layer's decomposition on metals were 51% off, mostly too high, which misses, and is no better than guessing one value for all (rev-vdW-DF2 was 50% off, and misses). The worst was four times too high, in a perfect layer that left its fragments no free site, and 3 more layers gave no value. The 10 chances that a precursor reacts at a collision were 4.2 decades off, too high in 8, which misses, and is no better than guessing one value for all (rev-vdW-DF2 was 4.0 decades off, too high in 8, and misses). About half of those references are our estimates from the dose that saturates a face, whereas the calculation is for its best site. The 12 chances that H₂ or CH₄ reacts at a collision with a metal were 1.6 decades off, too high in 12, which passes (rev-vdW-DF2 was 1.0 decades off, too high in 10, and passes). The 43 full layers' densities were 27% off, which misses. On metals the outcome was right for 42 of 43 molecules that react on heating, and 18 of 27 that leave whole, which misses. Another 5 of its slowest cases hadn't ended. No rate was checked for a precursor of Mo, Ru or Hf, on a native oxide, or for any precursor on a layer. The SiOCH slab may not be in its lowest form. ", "definitions": "Energies are electronic ones, in eV, with no zero-point term. A binding energy, a top and a reaction energy count from the surface and the molecule apart, and are negative where they lie lower. A reaction's top is its highest saddle, or what stands in for one, and its products may lie higher still. Its barrier is that top above the whole molecule's bound state, as it's given. No barrier was searched between that state and the gas or a path's start, so the desorption barrier is taken as the binding's size. A reaction's values are those of the site where its path was followed, and its product may lie lower at another. A table of the fastest reaction's rates takes each method's own fastest at each temperature. But on a layer each reaction's way in from the gas was followed too, and gives the top where it's the harder step. A layer's loss counts from the intact layer, with any co-reactant apart. It's that of one of the better-held molecules, so a weaker one may go sooner, and the last ones later. A method that has no value for it is given r²SCAN+rVV10's in the fates. Those and the uptakes are a freshly dosed layer's, before any co-reactant. A star marks what is bound to the surface, and ·H a molecule or ligand that has taken up a hydrogen.", "rates": {"about": "Rates are by transition-state theory, from each named method's energies on r²SCAN+rVV10's structures, with a value for each temperature. The spread is the range of the methods' logarithms. rev-vdW-DF2 and optB88-vdW are close kin, so their agreement shows little. Gases are ideal, with their translation, rigid rotation, symmetry number and spin. Calculated vibrations are r²SCAN+rVV10's harmonic ones, of the whole molecule and of the surface's light atoms that it engages. A small imaginary one counts as real, and any under 50 cm⁻¹ is raised to that. Vibrations from the clean face are r²SCAN+rVV10's harmonic ones for the same sort of state without the inhibitor, so they leave out any entropy that crowding takes. Estimated vibrations come from a rule of ours, which turns a gas's rigid motions into soft vibrations and is fitted to calculated ones, so their prefactors are only typical ones. On 919 calculated states, most of them outside that fit, it misses the free energy's thermal part by 12% on average (about 13-fold in a rate at 280 °C), and by far more with bulky ligands, so it's shifted to match a like calculated state where there is one. Every site is taken to cover 0.2 nm², to match the calculated one, to ignore its neighbours and to trap each molecule that strikes it while it's empty. Desorption follows from that by detailed balance. “At once” marks a constant over kT/h, about 10¹³ s⁻¹, where this theory fails and no spread is given. A reaction's rate is how fast an unreacted site is converted for good, if that were its only reaction. A product can fall back until its by-product leaves, or until a further step uses it up, which is assumed to take a second. Only the time that a site spends unreacted is counted, so a rate can exceed that step's. A layer's group that leaves as a molecule counts as lost only once it's in the gas. An H atom that splits off an arriving molecule on a metal is assumed not to return. The rate includes the wait for a molecule, so it can't exceed the collisions, and methods that all reach that limit may still differ on the barrier. Tunnelling, other conformers and a weakly bound molecule's free gliding are left out, so the spread isn't the whole error. These are single steps on an ideal face, and not rates of growth.", "celsius": [150, 250, 350], "pressures_Pa": {"precursor": 10, "inhibitor": 100, "co-reactant": 100}}, "surfaces": {"Cu(111)": {"is": "bare Cu(111)", "work_function_eV": {"r²SCAN+rVV10": 4.93}}, "SiOCH": {"is": "methylated amorphous SiO₂ (a model of SiOCH), with 2.8 Si–CH₃ and 1.4 OH per nm²", "note": "This is one patch of 1.5 nm² of one glass, whose sites differ from each other and from other patches'. It has strained small rings, and hollows about 5 Å deep. Its methyls are all on top, where a real low-k film also has them inside, and often pores.", "slab's_band_edges_from_the_vacuum_eV": {"r²SCAN+rVV10": {"highest_filled": -7.73, "lowest_empty": -1.43}, "HSE06-D3(BJ)": {"highest_filled": -8.57, "lowest_empty": -1.24}}}}, "precursor_on_the_clean_surfaces": {"Cu(111)": {"cell": "0.88 nm², 64 atoms before the gas, 4×4 k-points and 510 eV", "whole_molecule": {"held_by": "4 bonds between its Hf and the face's Cu and 3 bonds between its Cl and the face's Cu", "shortest_distances_Å": {"its Hf to the face's Cu": 2.51, "its Cl to the face's Cu": 2.43}, "its_most_stretched_bond": "Hf–Cl, by 8%", "bader_charge_of_the_bound_molecule_e": -0.3, "binding_energy_eV": {"r²SCAN+rVV10": -1.24, "rev-vdW-DF2": -0.72, "optB88-vdW": -0.78, "spread": "0.52 eV (42%)"}, "vibrations": "calculated", "desorption": {"log10_prefactor_per_second_at_250_C": 16.5, "log10_rate_constant_per_second": {"r²SCAN+rVV10": [3.0, 5.6, 7.4], "rev-vdW-DF2": [9.2, 10.6, 11.6], "optB88-vdW": [8.5, 10.1, 11.1], "spread": [6.2, 5.0, 4.2]}}}, "fastest_reaction_by_r²SCAN+rVV10_at_250_C": {"equation": "HfCl₄ → HfCl₃* + Cl*", "doubts": ["Some of these results are doubtful; see the notes after them."], "sort": "scission of its Hf–Cl bond", "lengths_at_its_top_Å": {"Hf–Cl, parting": 2.95}, "bader_charge_of_the_gas's_atoms_at_its_end_e": -0.21, "barrier_eV": {"r²SCAN+rVV10": 0.13, "rev-vdW-DF2": 0.08, "optB88-vdW": 0.08, "spread": "0.05 eV (38%)"}, "top_eV": {"r²SCAN+rVV10": -1.11, "rev-vdW-DF2": -0.64, "optB88-vdW": -0.7, "spread": "0.47 eV (42%)"}, "reaction_energy_eV": {"r²SCAN+rVV10": -1.19, "rev-vdW-DF2": -0.71, "optB88-vdW": -0.77, "spread": "0.48 eV (40%)"}, "vibrations": "calculated", "log10_prefactor_per_second_at_250_C": 12.8, "notes_on_the_results": {"doubts": ["By r²SCAN+rVV10 at 250 °C its product mostly falls back, so its rate rests on the assumed further step, and would be higher if that is quicker, as when its parts move apart on the metal or one of them desorbs."]}}, "log10_rate_of_the_fastest_reaction_per_site_per_second": {"r²SCAN+rVV10": [0.0, -1.4, -3.1], "rev-vdW-DF2": [-4.6, -6.1, -7.0], "optB88-vdW": [-3.9, -5.5, -6.5], "spread": [4.6, 4.7, 3.9]}}, "SiOCH": {"cell": "1.45 nm², 109 atoms before the gas, 1×1 k-points and 540 eV", "whole_molecule": {"held_by": "2 bonds between its Hf and the face's O and 1 hydrogen bond between its Cl and the face's H", "shortest_distances_Å": {"its Hf to the face's O": 2.38, "its Cl to the face's H": 2.38}, "its_most_stretched_bond": "Hf–Cl, by 6%", "bader_charge_of_the_bound_molecule_e": -0.06, "binding_energy_eV": {"r²SCAN+rVV10": -0.98, "rev-vdW-DF2": -0.8, "optB88-vdW": -1.02, "HSE06-D3(BJ)": -1.08, "ωB97M-V": -1.1, "spread": "0.30 eV (31%)"}, "vibrations": "calculated", "desorption": {"log10_prefactor_per_second_at_250_C": 16.8, "log10_rate_constant_per_second": {"r²SCAN+rVV10": [6.3, 8.3, 9.6], "rev-vdW-DF2": [8.4, 10.0, 11.1], "optB88-vdW": [5.8, 7.9, 9.3], "HSE06-D3(BJ)": [5.1, 7.3, 8.8], "ωB97M-V": [4.9, 7.2, 8.7], "spread": [3.5, 2.8, 2.4]}}}, "fastest_reaction_by_r²SCAN+rVV10_at_250_C": {"equation": "O–H* + HfCl₄ → O–HfCl₃* + HCl", "sort": "exchange of its Cl with the face's O–H", "lengths_at_its_top_Å": {"O–H, parting": 1.35, "H–Cl, forming": 1.45, "Hf–O, forming": 2.02}, "barrier_eV": {"r²SCAN+rVV10": 0.69, "rev-vdW-DF2": 0.59, "optB88-vdW": 0.64, "HSE06-D3(BJ)": 0.69, "ωB97M-V": 0.88, "spread": "0.29 eV (42%)"}, "top_eV": {"r²SCAN+rVV10": -0.29, "rev-vdW-DF2": -0.22, "optB88-vdW": -0.39, "HSE06-D3(BJ)": -0.39, "ωB97M-V": -0.22, "spread": "0.17 eV (59%)"}, "reaction_energy_with_the_by_product_in_the_gas_eV": {"r²SCAN+rVV10": -0.18, "rev-vdW-DF2": -0.17, "optB88-vdW": -0.29, "HSE06-D3(BJ)": -0.32, "ωB97M-V": -0.25, "spread": "0.15 eV (83%)"}, "the_same_with_the_product_settled_to_a_lower_form_which_the_rates_do_not_use_eV": {"r²SCAN+rVV10": -0.28, "rev-vdW-DF2": -0.26, "optB88-vdW": -0.42, "HSE06-D3(BJ)": -0.46, "ωB97M-V": -0.36, "spread": "0.20 eV (71%)"}, "desorption_barrier_of_the_by_product_eV": {"r²SCAN+rVV10": 0.34, "rev-vdW-DF2": 0.27, "optB88-vdW": 0.37, "HSE06-D3(BJ)": 0.33, "ωB97M-V": 0.35, "spread": "0.10 eV (29%)"}, "vibrations": "calculated", "log10_prefactor_per_second_at_250_C": 12.4}, "log10_rate_of_the_fastest_reaction_per_site_per_second": {"r²SCAN+rVV10": [3.4, 2.7, 2.3], "rev-vdW-DF2": [2.7, 2.1, 1.7], "optB88-vdW": [4.0, 3.6, 3.0], "HSE06-D3(BJ)": [4.1, 3.6, 3.1], "ωB97M-V": [2.7, 2.1, 1.7], "spread": [1.4, 1.5, 1.4]}}}, "inhibitor_on_the_clean_surfaces": {"Cu(111)": {"cell": "0.88 nm², 64 atoms before the gas, 4×4 k-points and 510 eV", "whole_molecule": {"held_by": "no bond or hydrogen bond, going by distances", "shortest_distances_Å": {"its N to the face's Cu": 2.35}, "its_most_stretched_bond": "Si–N, by 3%", "bader_charge_of_the_bound_molecule_e": 0.01, "binding_energy_eV": {"r²SCAN+rVV10": -1.16, "rev-vdW-DF2": -0.77, "optB88-vdW": -0.94, "spread": "0.39 eV (34%)"}, "vibrations": "calculated", "desorption": {"log10_prefactor_per_second_at_250_C": 19.7, "log10_rate_constant_per_second": {"r²SCAN+rVV10": [6.9, 9.4, 11.0], "rev-vdW-DF2": [11.5, "at once", "at once"], "optB88-vdW": [9.5, 11.5, 12.8], "spread": [4.6, null, null]}}}, "fastest_reaction_by_r²SCAN+rVV10_at_250_C": {"equation": "SiMe₂(NMe₂)₂ → C₆H₁₇N₂Si* + H*, by C–H scission", "doubts": ["Some of these results are doubtful; see the notes after them."], "sort": "scission of one of its C–H bonds", "lengths_at_its_top_Å": {"C–H, parting": 1.96}, "bader_charge_of_the_gas's_atoms_at_its_end_e": -0.38, "barrier_eV": {"r²SCAN+rVV10": 1.09, "rev-vdW-DF2": 0.92, "optB88-vdW": 0.98, "spread": "0.17 eV (16%)"}, "top_eV": {"r²SCAN+rVV10": -0.06, "rev-vdW-DF2": 0.15, "optB88-vdW": 0.04, "spread": "0.21 eV"}, "reaction_energy_eV": {"r²SCAN+rVV10": -0.47, "rev-vdW-DF2": -0.07, "optB88-vdW": -0.18, "spread": "0.40 eV (85%)"}, "vibrations": "calculated", "log10_prefactor_per_second_at_250_C": 14.9, "notes_on_the_results": {"doubts": ["By r²SCAN+rVV10 at 250 °C its H could return within a second, so its rate holds only if that H is carried off.", "Its reaction energy is that of a lower form of the product, to which no way was calculated."]}}, "log10_rate_of_the_fastest_reaction_per_site_per_second": {"r²SCAN+rVV10": [1.8, 1.5, 1.3], "rev-vdW-DF2": [-0.7, -0.6, -0.5], "optB88-vdW": [0.6, 0.5, 0.4], "spread": [2.5, 2.1, 1.8]}, "other_reactions": [{"equation": "SiMe₂(NMe₂)₂ → SiMe₂(NMe₂)* + NMe₂*", "doubts": ["Some of these results are doubtful; see the notes after them."], "r²SCAN+rVV10": {"top_eV": 0.23, "reaction_energy_eV": -0.65}, "notes_on_the_results": {"doubts": ["At 250 °C its product mostly falls back.", "Another proposed path, which might be lower, came to nothing in DFT.", "On its path the molecule comes near its periodic image, so the values include that contact.", "Its reaction energy is that of a lower form of the product, to which no way was calculated."]}}]}, "SiOCH": {"cell": "1.45 nm², 109 atoms before the gas, 1×1 k-points and 540 eV", "whole_molecule": {"held_by": "1 hydrogen bond between its N and the face's H", "shortest_distances_Å": {"its N to the face's H": 1.6}, "bader_charge_of_the_bound_molecule_e": 0.1, "binding_energy_eV": {"r²SCAN+rVV10": -0.92, "rev-vdW-DF2": -0.86, "optB88-vdW": -1.1, "HSE06-D3(BJ)": -0.95, "ωB97M-V": -0.9, "spread": "0.24 eV (26%)"}, "vibrations": "calculated", "desorption": {"log10_prefactor_per_second_at_250_C": 18.3, "log10_rate_constant_per_second": {"r²SCAN+rVV10": [8.5, 10.4, 11.6], "rev-vdW-DF2": [9.1, 10.8, 12.0], "optB88-vdW": [6.3, 8.6, 10.1], "HSE06-D3(BJ)": [8.0, 10.0, 11.3], "ωB97M-V": [8.6, 10.5, 11.7], "spread": [2.8, 2.2, 1.9]}}}, "fastest_reaction_by_r²SCAN+rVV10_at_250_C": {"equation": "O–H* + SiMe₂(NMe₂)₂ → O–SiMe₂(NMe₂)* + HNMe₂", "sort": "exchange of its NMe₂ with the face's O–H", "lengths_at_its_top_Å": {"O–H, parting": 1.72, "H–N, forming": 1.04, "Si–O, forming": 2.26}, "barrier_eV": {"r²SCAN+rVV10": 0.56, "rev-vdW-DF2": 0.56, "optB88-vdW": 0.52, "HSE06-D3(BJ)": 0.6, "ωB97M-V": 0.48, "spread": "0.12 eV (21%)"}, "top_eV": {"r²SCAN+rVV10": -0.36, "rev-vdW-DF2": -0.31, "optB88-vdW": -0.58, "HSE06-D3(BJ)": -0.35, "ωB97M-V": -0.42, "spread": "0.27 eV (75%)"}, "reaction_energy_with_the_by_product_in_the_gas_eV": {"r²SCAN+rVV10": -1.1, "rev-vdW-DF2": -1.01, "optB88-vdW": -1.2, "HSE06-D3(BJ)": -1.18, "ωB97M-V": -1.14, "spread": "0.19 eV (17%)"}, "desorption_barrier_of_the_by_product_eV": {"r²SCAN+rVV10": 0.42, "rev-vdW-DF2": 0.39, "optB88-vdW": 0.57, "HSE06-D3(BJ)": 0.47, "ωB97M-V": 0.46, "spread": "0.18 eV (43%)"}, "vibrations": "calculated", "log10_prefactor_per_second_at_250_C": 11.1}, "log10_rate_of_the_fastest_reaction_per_site_per_second": {"r²SCAN+rVV10": [0.3, -0.2, -0.5], "rev-vdW-DF2": [-0.3, -0.6, -0.9], "optB88-vdW": [2.9, 2.0, 1.3], "HSE06-D3(BJ)": [0.3, -0.2, -0.5], "ωB97M-V": [1.1, 0.5, 0.1], "spread": [3.2, 2.6, 2.2]}}}, "inhibitor_layers": {"Cu(111)": {"form": "a layer of SiC₆H₁₇N₂ from SiMe₂(NMe₂)₂, held by C–Cu bonds (SiMe₂(NMe₂)₂ → SiC₆H₁₇N₂* + ½ H₂)", "molecules_in_the_cell": 3, "molecules_per_nm2": 2.0, "height_Å": 6.1, "bonds_to_the_face": {"C–Cu": {"for_each_molecule": 1.7, "mean_Å": 2.16}, "N–Cu": {"for_each_molecule": 0.7, "mean_Å": 2.19}}, "share_of_the_face_hidden_from_above": 0.95, "widest_opening_from_above_Å": 1.1, "widest_opening_with_one_missing_Å": 5.5, "energy_of_adding_the_first_eV": {"r²SCAN+rVV10": -0.42, "rev-vdW-DF2": 0.03, "optB88-vdW": -0.05, "spread": "0.45 eV (107%)"}, "notes_on_the_results": {"doubts": ["By r²SCAN+rVV10 this form wouldn't be taken up in 100 s at 100 Pa and then stay for a second, between 100 and 300 °C, so the layer may not form.", "At 200 °C, with the inhibitor at 100 Pa and what it gives off at 0.1 Pa, this layer's free energy is about 1.4 eV a cell above that of the clean face, by r²SCAN+rVV10 and a lone molecule's thermal terms. So it would fill only with more of the inhibitor, or less of that gas."]}}, "SiOCH": {"form": "a layer of SiC₄H₁₂N from SiMe₂(NMe₂)₂, held by Si–O bonds, in place of some of the face's H (SiMe₂(NMe₂)₂ + H* → SiC₄H₁₂N* + C₂H₇N)", "doubts": ["Some of these results are doubtful; see the notes after them."], "molecules_in_the_cell": 1, "molecules_per_nm2": 0.7, "height_Å": 3.2, "bonds_to_the_face": {"Si–O": {"for_each_molecule": 1.0, "mean_Å": 1.64}}, "share_of_the_face_hidden_from_above": 0.26, "widest_opening_from_above_Å": 9.1, "face's_protons_left_in_the_cell": {"O–H": 1}, "energy_of_adding_the_first_eV": {"r²SCAN+rVV10": -1.12, "rev-vdW-DF2": -1.04, "optB88-vdW": -1.25, "HSE06-D3(BJ)": -1.21, "ωB97M-V": -1.17, "spread": "0.21 eV (19%)"}, "loss_by_H₂O": {"equation": "C₄H₁₂NSi* + H₂O → C₄H₁₃NOSi + H*", "top_eV": {"r²SCAN+rVV10": 1.25, "rev-vdW-DF2": 1.21, "optB88-vdW": 1.22, "HSE06-D3(BJ)": 1.38, "ωB97M-V": 1.32, "spread": "0.17 eV (14%)"}, "reaction_energy_with_the_by_product_in_the_gas_eV": {"r²SCAN+rVV10": 0.6, "rev-vdW-DF2": 0.58, "optB88-vdW": 0.79, "HSE06-D3(BJ)": 0.75, "ωB97M-V": 0.69, "spread": "0.21 eV (35%)"}, "vibrations": "calculated", "log10_rate_per_molecule_per_second": {"r²SCAN+rVV10": [-14.9, -11.9, -9.8], "rev-vdW-DF2": [-14.4, -11.5, -9.6], "optB88-vdW": [-14.5, -11.6, -9.6], "HSE06-D3(BJ)": [-16.4, -13.1, -10.9], "ωB97M-V": [-15.6, -12.5, -10.4], "spread": [2.0, 1.6, 1.3]}}, "notes_on_the_results": {"doubts": ["The layer that we call full hides 26% of the face, not counting the face's own groups, and has an opening 9.1 Å wide. One more molecule can be added, and only our criterion on its energy stops the layer there."]}}}, "precursor_on_a_full_layer": {"Cu(111)": "It wasn't calculated, since this layer isn't shown to stay at any of these temperatures, by any of the methods.", "SiOCH": {"cell": "1.45 nm², with 126 atoms in the slab and its layer, 1×1 k-points and a cutoff of 540 eV", "whole_molecule": {"held_by": "no bond or hydrogen bond, going by distances", "shortest_distances_Å": {"its Hf to the face's H": 3.3}, "height_of_its_Hf_above_the_undisturbed_layer's_highest_heavy_atom_Å": -0.8, "bader_charge_of_the_bound_molecule_e": 0.01, "binding_energy_eV": {"r²SCAN+rVV10": -0.48, "rev-vdW-DF2": -0.42, "optB88-vdW": -0.65, "HSE06-D3(BJ)": -0.68, "ωB97M-V": -0.54, "spread": "0.26 eV (54%)"}, "vibrations": "estimated", "desorption": {"log10_prefactor_per_second_at_250_C": 16.5, "log10_rate_constant_per_second": {"r²SCAN+rVV10": [12.1, 13.0, "at once"], "rev-vdW-DF2": [12.8, "at once", "at once"], "optB88-vdW": [10.0, 11.3, 12.1], "HSE06-D3(BJ)": [9.7, 11.0, 11.9], "ωB97M-V": [11.4, 12.4, 13.0], "spread": [3.1, null, null]}}}, "fastest_reaction_by_r²SCAN+rVV10_at_250_C": {"equation": "O–H* + HfCl₄ → O–HfCl₃* + HCl", "sort": "exchange of its Cl with the face's O–H", "lengths_at_its_top_Å": {"O–H, parting": 1.4, "H–Cl, forming": 1.43, "Hf–O, forming": 2.02}, "barrier_eV": {"r²SCAN+rVV10": 0.69, "rev-vdW-DF2": 0.71, "optB88-vdW": 0.72, "HSE06-D3(BJ)": 0.79, "ωB97M-V": 0.75, "spread": "0.10 eV (14%)"}, "top_eV": {"r²SCAN+rVV10": 0.21, "rev-vdW-DF2": 0.29, "optB88-vdW": 0.06, "HSE06-D3(BJ)": 0.11, "ωB97M-V": 0.21, "spread": "0.23 eV (110%)"}, "reaction_energy_with_the_by_product_in_the_gas_eV": {"r²SCAN+rVV10": 0.32, "rev-vdW-DF2": 0.33, "optB88-vdW": 0.12, "HSE06-D3(BJ)": 0.13, "ωB97M-V": 0.18, "spread": "0.21 eV (66%)"}, "desorption_barrier_of_the_by_product_eV": {"r²SCAN+rVV10": 0.36, "rev-vdW-DF2": 0.31, "optB88-vdW": 0.38, "HSE06-D3(BJ)": 0.33, "ωB97M-V": 0.36, "spread": "0.07 eV (19%)"}, "vibrations": "calculated and from the clean face and estimated", "log10_prefactor_per_second_at_250_C": 12.6}, "log10_rate_of_the_fastest_reaction_per_site_per_second": {"r²SCAN+rVV10": [-1.9, -1.5, -1.3], "rev-vdW-DF2": [-2.8, -2.3, -1.9], "optB88-vdW": [-0.1, -0.1, -0.1], "HSE06-D3(BJ)": [-0.7, -0.6, -0.5], "ωB97M-V": [-1.9, -1.6, -1.3], "spread": [2.7, 2.2, 1.8]}, "other_reactions": [{"equation": "O–[C₄H₁₂NSi]* + HfCl₄ → O–HfCl₃* + [C₄H₁₂NSi]Cl, where the inhibitor's group is in square brackets", "r²SCAN+rVV10": {"top_eV": 1.33, "reaction_energy_with_the_by_product_in_the_gas_eV": 0.16}}]}}, "precursor_on_a_layer_with_one_molecule_missing": {"Cu(111)": "It wasn't calculated, since this layer isn't shown to stay at any of these temperatures, by any of the methods.", "SiOCH": "The cell holds one molecule, so this is the clean surface."}, "comparison": {"about": "These are calculated steps on ideal slabs, and no forecast of whether or where a film grows, even where the methods agree. A rule that we built on such steps called 22 of 50 published cases of selective deposition rightly (44%), where always saying “no selectivity” gets 25. What follows comes from the same states as the rates above. The precursor's uptake is how often an empty site gains it for at least a second. Where the bound molecule stays that long, every collision is assumed to count, less any that a calculated saddle before that state turns back. Otherwise it's the collisions times the chance of its likeliest reaction that leaves its central atom there. It has a range where a product can fall back or carry that atom off, or where the whole molecule, if it ignored its neighbours, would fill most sites but leaves within a second, as the further step that uses that state up takes a second or no time. Where r²SCAN+rVV10 has a by-product leave within that second, its calculated exit is the further step, and gives no range. By our own criterion the inhibitor stays where a lone molecule takes the layer's form within 100 s at 100 Pa, and then can't return to the gas within a second. A form that loses an H to a metal, or an acidic one to a bare metallic nitride's N or a metal's adsorbed O (whose hop to the metal is assumed), stays instead unless it's over 0.2 eV uphill in free energy, with that H adsorbed or gone as H₂ at 0.1 Pa, and always where we lack the H's energy. The layer is then taken to be complete, unless heat removes one of its molecules, or takes one over the top of a scission on a metal (other than a β hydrogen's), within a second, which may only thin it, and the precursor then has no rate. Nor has it where a form that wouldn't last crosses such a top, or loses one of two fragments other than H, sooner than it returns to the gas. Otherwise, where no form stays the surface is taken to be clean, though a few molecules may still break there, and where only another form does, whose layer wasn't calculated, the precursor has no rate. A layer is full by our own cut-off on what a further molecule gains, and a missing molecule's site is as it was before the inhibitor came. Further bonds, cross-links and reactions of a molecule's leftover ligands are left out, and only a few sorts of loss were searched. A form that has given off a by-product is assumed not to return, though on a hydroxylated oxide it might, by taking a neighbouring OH's proton.", "the_inhibitor's_fate": {"Cu(111)": {"r²SCAN+rVV10": ["has no known fate (its layer's energies and a lone molecule's disagree)", "doesn't stay", "doesn't stay"], "rev-vdW-DF2": ["doesn't stay", "doesn't stay", "doesn't stay"], "optB88-vdW": ["doesn't stay", "doesn't stay", "doesn't stay"]}, "SiOCH": {"note": "These leave out its decomposition, which has no calculated rate.", "r²SCAN+rVV10": ["stays", "stays", "stays"], "rev-vdW-DF2": ["stays", "stays", "stays"], "optB88-vdW": ["stays", "stays", "stays"], "HSE06-D3(BJ)": ["stays", "stays", "stays"], "ωB97M-V": ["stays", "stays", "stays"]}}, "log10_of_the_precursor's_uptake_on_Cu(111)_over_that_on_SiOCH": {"without the inhibitor": {"r²SCAN+rVV10": ["-2.3 to 0.7", "-4.2 to 1.4", "-5.4 to 1.8"], "rev-vdW-DF2": ["-7.3 to 1.5", "-8.1 to 2.0", "-8.7 to 2.3"], "optB88-vdW": ["-8.0 to 0.1", "-9.0 to 0.5", "-9.5 to 1.0"], "spread": [5.7, 4.8, 4.1]}}, "at_250_C": {"the inhibitor": "By r²SCAN+rVV10, on Cu(111) the inhibitor doesn't stay, and on SiOCH it stays. On SiOCH one more molecule would still lower the free energy, by about 0.5 eV, so a real layer may be denser, and may block better. On SiOCH the layer that we call full hides only 26% of the face, not counting any groups of the face's own. On SiOCH each of its molecules keeps a reactive group on its Si, whose further reactions are left out. On SiOCH no rate is given for the layer's loss by heat.", "without the inhibitor": "By r²SCAN+rVV10, on Cu(111) the precursor is taken up by reacting (HfCl₄ → HfCl₃* + Cl*), at about 10^-1 s⁻¹, or at about 10^4 s⁻¹ if that product, which can fall back, is used up at once. On SiOCH the precursor is taken up by reacting (O–H* + HfCl₄ → O–HfCl₃* + HCl), at about 10^3 s⁻¹. Its calculated uptake is left undecided between the two by all 3 methods."}}}